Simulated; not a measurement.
{"formula": "Ba2ZnSn2", "space_group": "C2/m", "property": "Mössbauer parameters", "of": {"nucleus": "119Sn"}, "method": {"name": "r²SCAN", "program": "dft", "known_error": "In our tests its isomer shifts missed 27 measured ones by 0.12 mm/s on average, and its splittings were typically a quarter off, and too large for tin(II)."}, "notes": ["The parameters are for atoms at rest. Velocities are for the γ ray of 23.87 keV. The splitting has the sign of eQVzz, for the excited level's tabulated quadrupole moment Q of −132 mb (Stone, IAEA, INDC(NDS)-0833, 2021). A site's number counts its element's sites in the structure's order.", "The isomer shift is against CaSnO₃ or SnO₂, from the density at the nucleus by a straight line that is fitted to the measured shifts of 27 sites. How well it ranks similar crystals hasn't been tested.", "Spin–orbit coupling is left out, which can move the gradients at and beside Sn. In our tests it moved some heavy elements' by next to nothing, and Bi's in Bi₂Se₃ by over half."], "values": {"sites": {"Sn1": {"isomer_shift_mm_per_s": 1.93, "quadrupole_splitting_mm_per_s": 1.14, "Vzz_1e21_V_per_m2": -12.9, "asymmetry": 0.65, "Vzz_axis": "at 84° to its shortest bond (to Zn)"}, "Sn2": {"isomer_shift_mm_per_s": 2.01, "quadrupole_splitting_mm_per_s": -1.7, "Vzz_1e21_V_per_m2": 19.3, "asymmetry": 0.62, "Vzz_axis": "towards a neighbouring Sn"}}, "mean_isomer_shift_mm_per_s": 1.97}, "structure": {"cell": {"a": 12.802, "b": 4.882, "c": 12.36, "beta": 115.7}, "sites": [["Ba", "4i", 0.1033, 0, 0.4058], ["Ba", "4i", 0.2927, 0, 0.8514], ["Zn", "4i", 0.4418, 0, 0.1876], ["Sn", "4i", 0.0436, 0, 0.9102], ["Sn", "4i", 0.3887, 0, 0.3823]], "relaxed_in": "r²SCAN", "starting_structure": "a calculated one from the Alexandria database"}, "ground_state": {"method": "r²SCAN", "program": "dft", "energy_above_hull_meV_per_atom": 70, "magnetic_order": "none"}, "notes_on_the_results": {"notes": ["By Löwdin's projections, Sn1's valence shell holds 1.45 s and 3.28 p electrons, of which the p orbital along the axis of Vzz holds 1.22 electrons, and the two across it 1.03 each on average; Sn2's valence shell holds 1.43 s and 3.15 p electrons, of which the p orbital along the axis of Vzz holds 0.85 electrons, and the two across it 1.15 each on average. These counts move charge from anions to cations, so they compare only between sites with like neighbours, and to about 0.03 electron. In our tests such counts followed large changes of a gradient, but not always those of about 10%. In a few test crystals an s electron was worth about +3.6 mm/s of shift, and a p electron −0.4."]}, "run_times": {"this_property": ["r²SCAN single point with electric field gradients, 2 runs (10 atoms): 25 s (1,152 k-points) and 40 s (540 k-points) on 16 vCPUs.", "r²SCAN single point (10 atoms, 288 k-points): 10 s on 16 vCPUs (AMD EPYC).", "Together these used 20 vCPU-minutes."]}}